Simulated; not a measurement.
{"formula": "Rb4Au7Sn2", "space_group": "R-3m", "property": "surface energy and work function", "of": {"face": "(0 1 -1 2)", "termination": "Au, with 2 Rb at 0.29 Å beneath it as cut"}, "method": {"name": "r²SCAN on a slab", "program": "dft", "known_error": "In our r²SCAN tests, work functions were 0.2 eV too low on average and up to 0.7 (37 faces of 16 crystals), and five elements' mean surface energies within 21% of measurement; compounds' are untested."}, "notes": ["The surface stress is rough: in our test on one face of a metal, it went from 0.8 to 1.9 N/m with the mesh and the thickness.", "The cut breaks 22.2 Rb–Au (3.63 to 3.99 Å), 8.3 Rb–Rb (3.74 to 4.14 Å), 2.8 Au–Sn (2.62 Å) and 2.8 Rb–Sn (4.04 Å) bonds per nm², for the two new faces together.", "The slab is bare and stoichiometric. A learned potential (PET-OMat) chose its cut and starting positions, from which r²SCAN relaxed it. A reconstruction may have been missed, and no other thickness was tried.", "The values leave out spin–orbit coupling."], "caution": "Some of these results are doubtful; see the notes after them.", "values": {"surface_energy_J_per_m2": 0.38, "work_function_eV": 3.01, "tensile_surface_stress_averaged_over_directions_N_per_m": 1.0, "outer_atoms_move_out_from_slab_middle_A": {"Au": -0.08}}, "structure": {"cell": {"a": 6.851, "c": 29.184}, "sites": [["Rb", "6c", 0, 0, 0.1877], ["Rb", "6c", 0, 0, 0.3157], ["Au", "3a", 0, 0, 0], ["Au", "18h", 0.1355, 0.8645, 0.077], ["Sn", "6c", 0, 0, 0.4502]], "relaxed_in": "r²SCAN", "starting_structure": "a measured one from the Crystallography Open Database", "slab": {"atoms": 26, "thickness_A": 11.0, "surface_cell": {"a": 6.85, "b": 10.5, "gamma": 90.0}}}, "ground_state": {"method": "r²SCAN", "program": "dft", "energy_above_hull_meV_per_atom": 0, "magnetic_order": "none"}, "notes_on_the_results": {"notes": ["The atoms of so soft a crystal can stay where the learned potential left them, with forces under the limit, so the outer atoms' moves are unsure."]}, "run_times": {"this_property": ["The learned potential PET-OMat, first guess at the structure, which DFT may not use (13 atoms): 11 s on 4 vCPUs (Intel Xeon).", "The learned potential PET-OMat, screening and relaxations of candidate slabs, 3 runs (at most 112 atoms): from 54 s (1 face) to 9.9 min (13 faces) on 16 vCPUs (AMD EPYC), summing to 12 min.", "r²SCAN relaxation in a fixed cell, 4 runs (cell with vacuum): from 20 s (26 atoms, 36 k-points, 5 steps) to 4.3 min (52 atoms, 12 k-points, 11 steps) on 16 vCPUs (AMD EPYC), summing to 8.8 min.", "r²SCAN single point, 8 runs: from 16 s (26 atoms, 64 k-points, cell with vacuum) to 2.4 min (52 atoms, 24 k-points, cell with vacuum) on 16 vCPUs (AMD EPYC), summing to 9.1 min.", "Together these used 8.1 vCPU-hours.", "These runs were for 4 cuts of its faces together."]}}